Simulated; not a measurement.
{"material": "Nb₃Ga on H-terminated diamond(110)", "family": "contacts to diamond", "design": {"semiconductor": "diamond", "face": "(110)", "contact": "Nb3Ga", "termination": "H"}, "name": "Nb₃Ga on H-terminated diamond(110)", "semiconductor": "diamond", "semiconductor_face": "(110)", "contact": "Nb3Ga", "contact_structure": "relaxed from COD 1522559", "contact_space_group": "Pm-3n", "spin": "none, so any magnetic order is left out", "terminating_element": "H", "segregated_element": null, "method": "Periodic cells of alternating semiconductor and contact, each with two interfaces and its own orientation of the contact, which takes the strain. The learned potential PET-MAD chose each cell's endings and arrangement. Our DFT code then relaxed all but the semiconductor's middle in r²SCAN (PAW, 480 eV). A barrier joins r²SCAN's Fermi level to the bulk's HSE06 band edges through the electrostatic potential in that middle, with spin–orbit coupling in the valence edge. It and the interface energy are means of the cell's two interfaces. The interface energy is against the bulk semiconductor and the strained contact, whose strain energy is the learned potential's, at the chemical potentials given, which are in the middle of any range that is left free, and against the pure element for any added atoms. That with no reservoir has each cell at the potentials that favour it least, of those that the two crystals allow. A relaxation has settled once its forces are under 0.12 eV/Å and the next step promises under 0.03 eV, or once they are under 0.35 eV/Å and two steps have gained under 0.03 eV.", "check_against_measurements": {"summary": "This method failed its comparison with measurements on such contacts. Against published hole barriers of 38 contacts on bare or terminated diamond, it was 0.62 eV off (root mean square), and 0.31 eV too high on average. The difference between two contacts or terminations was 0.66 eV off, which ties with the 0.67 eV of predicting none. Compounds and interface energies are unchecked. That comparison came before terminated faces were made to keep their order, and a rerun of most of those cases was no better. The calculated gap is 5.30 eV, against a measured 5.47 (as quoted by Baumann and Nemanich, Journal of Applied Physics 83, 2072, 1998). So these values are this method's, and aren't known to be a real contact's.", "properties": {}}, "notes": ["every interface is clean and at 0 K; the search lets the outer 3 to 4 Å of each crystal mix, which for a reactive metal can take up most or all of the contact, as that may be only 11 Å thick", "the search is short and can miss the lowest arrangement, and the barriers have no image lowering or band bending", "the k-mesh is shifted to leave out the zone's centre, so states at a band's very edge aren't sampled; a negative barrier means that the Fermi level lies in the band, and its size is rough", "VASP supplied the band edges' small steps from the k-mesh to the true extrema, and the spin–orbit shift", "each face has one terminating atom for each of its outer atoms, and the search favoured arrangements that keep that layer on it under the contact"], "caution": "Some of these results are doubtful; see the notes after them.", "electron_barrier_eV": 4.82, "hole_barrier_eV": 0.47, "hse06_band_gap_eV": 5.3, "interface_energy_J_per_m2": 0.87, "interface_energy_with_no_reservoir_J_per_m2": 0.97, "values_are": "means over the cells", "cells_without_a_result": 0, "barrier_standard_error_eV": 0.08, "barrier_standard_error_is": "from the 0.14 eV by which such a contact's cells usually scatter", "chemical_potentials_against_the_elements_eV": {"C": 0.0, "Nb": -0.16, "Ga": -0.47}, "cells": [{"contact_face": "(110)", "contact_strains_percent": [-2.4, -2.4], "area_angstrom2": 35.9, "formula": "C128H16Ga8Nb18", "electron_barrier_eV": 4.82, "hole_barrier_eV": 0.48, "interface_energy_J_per_m2": 0.69, "k_mesh": [6, 4, 1], "largest_force_eV_per_angstrom": 0.066, "relaxation_settled": true, "thickest_mixed_layer_angstrom": 0.0, "contact_atoms": 26, "contact_atoms_over_3.6_angstrom_from_the_semiconductors": 26, "structure_from_the_learned_potential": {"lattice_angstrom": [[5.035, 0.0, 0.0], [0.0, 7.121, 0.0], [-0.318, -2.272, 37.954]], "species": ["Nb", "Nb", "Nb", "Nb", "Nb", "Nb", "Ga", "Ga", "H", "H", "H", "H", "H", "H", "H", "H", "C", "C", "C", "C", "C", "C", "C", "C", "C", "C", "C", "C", "C", "C", "C", "C", "C", "C", "C", "C", "C", "C", "C", "C", "C", "C", "C", "C", "C", "C", "C", "C", "C", "C", "C", "C", "C", "C", "C", "C", "C", "C", "C", "C", "C", "C", "C", "C", "C", "C", "C", "C", "C", "C", "C", "C", "C", "C", "C", "C", "C", "C", "C", "C", "C", "C", "C", "C", "C", "C", "C", "C", "C", "C", "C", "C", "C", "C", "C", "C", "C", "C", "C", "C", "C", "C", "C", "C", "C", "C", "C", "C", "C", "C", "C", "C", "C", "C", "C", "C", "C", "C", "C", "C", "C", "C", "C", "C", "C", "C", "C", "C", "C", "C", "C", "C", "C", "C", "C", "C", "C", "C", "C", "C", "C", "C", "C", "C", "H", "H", "H", "H", "H", "H", "H", "H", "Ga", "Ga", "Nb", "Nb", "Nb", "Nb", "Nb", "Nb", "Ga", "Ga", "Nb", "Nb", "Nb", "Nb", "Nb", "Nb", "Ga", "Ga"], "cartesian_positions_angstrom": [[2.813, 1.607, -16.111], [5.326, 3.231, -16.11], [4.074, 5.976, -15.22], [1.553, 5.978, -15.215], [0.304, 1.406, -14.266], [2.808, 3.437, -14.26], [2.823, 0.707, -13.513], [5.327, 4.138, -13.507], [5.037, 3.24, -10.325], [3.783, 4.76, -10.329], [2.528, 6.801, -10.332], [3.78, 1.197, -10.32], [1.276, 1.195, -10.321], [5.043, 6.806, -10.32], [1.259, 4.764, -10.325], [2.521, 3.254, -10.312], [5.044, 2.645, -9.408], [3.784, 1.794, -9.406], [5.04, 6.211, -9.405], [3.782, 5.355, -9.413], [2.522, 6.211, -9.412], [1.268, 1.789, -9.405], [2.525, 2.646, -9.405], [1.262, 5.358, -9.408], [3.784, 0.882, -8.18], [5.042, 3.558, -8.179], [3.782, 4.445, -8.182], [1.268, 4.442, -8.18], [2.526, 3.556, -8.18], [5.043, -0.001, -8.175], [1.265, 0.882, -8.175], [2.525, -0.001, -8.178], [3.781, 1.776, -6.922], [3.783, 5.336, -6.922], [1.265, 5.334, -6.921], [2.521, 2.664, -6.921], [5.039, 2.666, -6.918], [5.042, 6.227, -6.918], [2.524, 6.226, -6.921], [1.262, 1.774, -6.916], [2.516, 3.556, -5.663], [3.78, 0.887, -5.664], [5.034, 3.558, -5.661], [2.524, -0.006, -5.662], [1.265, 0.882, -5.66], [5.039, -0.002, -5.661], [3.774, 4.446, -5.664], [1.258, 4.448, -5.659], [0.001, 2.669, -4.402], [2.516, 2.668, -4.402], [2.521, 6.229, -4.402], [0.002, 6.229, -4.403], [3.777, 1.779, -4.406], [3.779, 5.337, -4.407], [1.258, 1.776, -4.406], [1.262, 5.34, -4.403], [0.0, 0.0, -3.147], [3.777, 4.451, -3.147], [0.0, 3.561, -3.147], [3.777, 0.89, -3.147], [2.518, 0.0, -3.147], [1.259, 4.451, -3.147], [2.518, 3.561, -3.147], [1.259, 0.89, -3.147], [1.259, 1.78, -1.888], [0.0, 6.231, -1.888], [1.259, 5.341, -1.888], [0.0, 2.67, -1.888], [3.777, 1.78, -1.888], [2.518, 6.231, -1.888], [3.777, 5.341, -1.888], [2.518, 2.67, -1.888], [2.518, 3.561, -0.629], [1.259, 0.89, -0.629], [2.518, 0.0, -0.629], [1.259, 4.451, -0.629], [0.0, 3.561, -0.629], [3.777, 0.89, -0.629], [0.0, 0.0, -0.629], [3.777, 4.451, -0.629], [3.777, 5.341, 0.629], [2.518, 2.67, 0.629], [3.777, 1.78, 0.629], [2.518, 6.231, 0.629], [1.259, 5.341, 0.629], [0.0, 2.67, 0.629], [1.259, 1.78, 0.629], [0.0, 6.231, 0.629], [0.0, 0.0, 1.888], [3.777, 4.451, 1.888], [0.0, 3.561, 1.888], [3.777, 0.89, 1.888], [2.518, 0.0, 1.888], [1.259, 4.451, 1.888], [2.518, 3.561, 1.888], [1.259, 0.89, 1.888], [1.259, 1.78, 3.147], [0.0, 6.231, 3.147], [1.259, 5.341, 3.147], [0.0, 2.67, 3.147], [3.777, 1.78, 3.147], [2.518, 6.231, 3.147], [3.777, 5.341, 3.147], [2.518, 2.67, 3.147], [3.773, 0.891, 4.402], [1.256, 4.453, 4.404], [3.774, 4.449, 4.404], [2.517, -0.001, 4.403], [2.513, 3.558, 4.406], [1.259, 0.889, 4.403], [-0.001, 3.559, 4.406], [-0.003, 0.004, 4.401], [3.775, 1.778, 5.662], [-0.002, 2.668, 5.664], [2.514, 2.665, 5.663], [1.257, 5.341, 5.665], [1.255, 1.778, 5.661], [-0.001, 6.233, 5.658], [3.777, 5.342, 5.66], [2.517, 6.23, 5.662], [2.519, 3.558, 6.92], [-0.004, 7.118, 6.921], [5.034, 3.562, 6.92], [1.256, 0.89, 6.92], [2.515, -0.003, 6.922], [3.773, 0.892, 6.924], [1.26, 4.449, 6.922], [3.775, 4.452, 6.918], [3.773, 5.342, 8.177], [3.777, 1.788, 8.181], [2.514, 6.225, 8.178], [1.257, 5.336, 8.183], [1.257, 1.782, 8.18], [-0.0, 6.224, 8.181], [2.515, 2.667, 8.178], [0.002, 2.668, 8.176], [2.519, 0.016, 9.403], [3.775, 4.434, 9.409], [-0.0, 0.018, 9.41], [1.255, 4.428, 9.415], [3.775, 0.874, 9.406], [-0.005, 3.575, 9.408], [1.261, 0.871, 9.408], [2.518, 3.576, 9.411], [2.524, 6.537, 10.314], [0.009, 6.546, 10.327], [3.775, 5.026, 10.328], [1.249, 5.017, 10.336], [-0.002, 2.981, 10.324], [1.267, 1.467, 10.323], [3.769, 1.47, 10.322], [2.517, 2.984, 10.33], [2.494, 1.857, 13.584], [-0.016, 5.553, 13.588], [2.501, 6.247, 14.34], [-0.024, 1.166, 14.347], [3.752, 3.702, 15.301], [1.235, 3.707, 15.305], [2.49, 0.954, 16.184], [-0.028, 6.453, 16.186], [2.492, 5.461, 17.178], [-0.026, 1.948, 17.178], [-0.029, 4.625, 18.083], [2.492, 2.785, 18.083], [1.233, 0.144, 19.017], [3.752, 0.14, 19.017], [-0.024, 2.782, 19.951], [2.492, 4.624, 19.952], [2.493, 1.947, 20.854], [-0.022, 5.462, 20.852]]}, "structure_relaxed_in_r2scan": {"lattice_angstrom": [[5.035, 0.0, 0.0], [0.0, 7.121, 0.0], [-0.328, -2.275, 37.672]], "species": ["Nb", "Nb", "Nb", "Nb", "Nb", "Nb", "Ga", "Ga", "H", "H", "H", "H", "H", "H", "H", "H", "C", "C", "C", "C", "C", "C", "C", "C", "C", "C", "C", "C", "C", "C", "C", "C", "C", "C", "C", "C", "C", "C", "C", "C", "C", "C", "C", "C", "C", "C", "C", "C", "C", "C", "C", "C", "C", "C", "C", "C", "C", "C", "C", "C", "C", "C", "C", "C", "C", "C", "C", "C", "C", "C", "C", "C", "C", "C", "C", "C", "C", "C", "C", "C", "C", "C", "C", "C", "C", "C", "C", "C", "C", "C", "C", "C", "C", "C", "C", "C", "C", "C", "C", "C", "C", "C", "C", "C", "C", "C", "C", "C", "C", "C", "C", "C", "C", "C", "C", "C", "C", "C", "C", "C", "C", "C", "C", "C", "C", "C", "C", "C", "C", "C", "C", "C", "C", "C", "C", "C", "C", "C", "C", "C", "C", "C", "C", "C", "H", "H", "H", "H", "H", "H", "H", "H", "Ga", "Ga", "Nb", "Nb", "Nb", "Nb", "Nb", "Nb", "Ga", "Ga", "Nb", "Nb", "Nb", "Nb", "Nb", "Nb", "Ga", "Ga"], "cartesian_positions_angstrom": [[2.828, 1.575, -16.026], [5.344, 3.255, -16.022], [4.084, 5.977, -14.984], [1.566, 5.978, -14.972], [0.32, 1.43, -14.178], [2.816, 3.406, -14.175], [2.836, 0.773, -13.398], [5.334, 4.065, -13.395], [5.035, 3.24, -10.334], [3.775, 4.766, -10.336], [2.516, 6.804, -10.336], [3.778, 1.207, -10.336], [1.26, 1.207, -10.338], [5.034, 6.803, -10.335], [1.257, 4.765, -10.335], [2.518, 3.24, -10.338], [5.035, 2.65, -9.416], [3.776, 1.798, -9.417], [5.035, 6.211, -9.418], [3.776, 5.358, -9.419], [2.518, 6.211, -9.419], [1.259, 1.798, -9.419], [2.518, 2.651, -9.419], [1.259, 5.358, -9.419], [3.776, 0.886, -8.187], [5.036, 3.563, -8.187], [3.777, 4.447, -8.186], [1.259, 4.447, -8.188], [2.518, 3.563, -8.188], [5.035, 0.002, -8.188], [1.258, 0.886, -8.188], [2.517, 0.001, -8.187], [3.776, 1.779, -6.925], [3.777, 5.338, -6.924], [1.259, 5.34, -6.927], [2.517, 2.671, -6.925], [5.034, 2.671, -6.925], [5.035, 6.231, -6.926], [2.518, 6.231, -6.925], [1.258, 1.78, -6.926], [2.517, 3.56, -5.666], [3.775, 0.891, -5.666], [5.036, 3.561, -5.666], [2.516, -0.0, -5.666], [1.258, 0.891, -5.667], [5.034, 0.0, -5.667], [3.776, 4.451, -5.664], [1.259, 4.452, -5.666], [-0.0, 2.671, -4.407], [2.517, 2.67, -4.406], [2.517, 6.232, -4.407], [0.001, 6.233, -4.407], [3.776, 1.78, -4.406], [3.777, 5.342, -4.406], [1.258, 1.78, -4.406], [1.258, 5.34, -4.406], [0.0, 0.0, -3.147], [3.777, 4.451, -3.147], [0.0, 3.561, -3.147], [3.777, 0.89, -3.147], [2.518, 0.0, -3.147], [1.259, 4.451, -3.147], [2.518, 3.561, -3.147], [1.259, 0.89, -3.147], [1.259, 1.78, -1.888], [0.0, 6.231, -1.888], [1.259, 5.341, -1.888], [0.0, 2.67, -1.888], [3.777, 1.78, -1.888], [2.518, 6.231, -1.888], [3.777, 5.341, -1.888], [2.518, 2.67, -1.888], [2.518, 3.561, -0.629], [1.259, 0.89, -0.629], [2.518, 0.0, -0.629], [1.259, 4.451, -0.629], [0.0, 3.561, -0.629], [3.777, 0.89, -0.629], [0.0, 0.0, -0.629], [3.777, 4.451, -0.629], [3.777, 5.341, 0.629], [2.518, 2.67, 0.629], [3.777, 1.78, 0.629], [2.518, 6.231, 0.629], [1.259, 5.341, 0.629], [0.0, 2.67, 0.629], [1.259, 1.78, 0.629], [0.0, 6.231, 0.629], [0.0, 0.0, 1.888], [3.777, 4.451, 1.888], [0.0, 3.561, 1.888], [3.777, 0.89, 1.888], [2.518, 0.0, 1.888], [1.259, 4.451, 1.888], [2.518, 3.561, 1.888], [1.259, 0.89, 1.888], [1.259, 1.78, 3.147], [0.0, 6.231, 3.147], [1.259, 5.341, 3.147], [0.0, 2.67, 3.147], [3.777, 1.78, 3.147], [2.518, 6.231, 3.147], [3.777, 5.341, 3.147], [2.518, 2.67, 3.147], [3.777, 0.891, 4.407], [1.259, 4.45, 4.406], [3.776, 4.452, 4.406], [2.518, 0.0, 4.406], [2.518, 3.559, 4.407], [1.259, 0.89, 4.406], [-0.001, 3.559, 4.407], [0.0, -0.0, 4.407], [3.777, 1.779, 5.667], [-0.001, 2.67, 5.667], [2.517, 2.669, 5.666], [1.258, 5.34, 5.664], [1.258, 1.779, 5.666], [-0.0, 6.23, 5.666], [3.776, 5.341, 5.667], [2.516, 6.231, 5.666], [2.519, 3.558, 6.925], [-0.001, 7.119, 6.926], [5.036, 3.559, 6.926], [1.257, 0.889, 6.925], [2.516, -0.001, 6.925], [3.776, 0.89, 6.926], [1.26, 4.45, 6.923], [3.777, 4.45, 6.925], [3.777, 5.343, 8.186], [3.777, 1.782, 8.188], [2.518, 6.226, 8.187], [1.259, 5.342, 8.186], [1.258, 1.782, 8.187], [0.001, 6.226, 8.187], [2.517, 2.666, 8.187], [0.0, 2.667, 8.188], [2.518, 0.017, 9.418], [3.778, 4.43, 9.417], [-0.0, 0.017, 9.417], [1.259, 4.432, 9.418], [3.777, 0.87, 9.419], [0.002, 3.577, 9.42], [1.26, 0.87, 9.419], [2.517, 3.578, 9.418], [2.515, 6.547, 10.336], [-0.0, 6.545, 10.333], [3.78, 5.024, 10.333], [1.261, 5.024, 10.334], [0.002, 2.985, 10.337], [1.259, 1.461, 10.337], [3.778, 1.461, 10.337], [2.517, 2.985, 10.335], [2.487, 1.786, 13.509], [-0.018, 5.615, 13.507], [2.5, 6.274, 14.287], [-0.032, 1.129, 14.292], [3.754, 3.703, 15.089], [1.236, 3.703, 15.097], [2.492, 0.985, 16.139], [-0.025, 6.425, 16.135], [2.493, 5.454, 17.028], [-0.026, 1.955, 17.031], [-0.022, 4.614, 17.986], [2.495, 2.799, 17.99], [1.236, 0.154, 18.895], [3.756, 0.13, 18.893], [-0.022, 2.792, 19.802], [2.497, 4.606, 19.799], [2.498, 1.952, 20.76], [-0.017, 5.45, 20.758]]}}, {"contact_face": "(100)", "contact_strains_percent": [3.5, -2.4], "area_angstrom2": 53.8, "formula": "C180H24Ga14Nb40", "electron_barrier_eV": 4.83, "hole_barrier_eV": 0.47, "interface_energy_J_per_m2": 0.93, "k_mesh": [4, 4, 1], "largest_force_eV_per_angstrom": 0.117, "relaxation_settled": true, "thickest_mixed_layer_angstrom": 0.0, "contact_atoms": 54, "contact_atoms_over_3.6_angstrom_from_the_semiconductors": 54, "structure_from_the_learned_potential": {"lattice_angstrom": [[0.0, 7.121, 0.0], [-7.553, 0.0, 0.0], [0.511, 3.49, 40.646]], "species": ["Ga", "Ga", "Nb", "Nb", "Nb", "Nb", "Nb", "Nb", "Nb", "Nb", "Nb", "Nb", "Ga", "Ga", "H", "H", "H", "H", "H", "H", "H", "H", "H", "H", "H", "H", "C", "C", "C", "C", "C", "C", "C", "C", "C", "C", "C", "C", "C", "C", "C", "C", "C", "C", "C", "C", "C", "C", "C", "C", "C", "C", "C", "C", "C", "C", "C", "C", "C", "C", "C", "C", "C", "C", "C", "C", "C", "C", "C", "C", "C", "C", "C", "C", "C", "C", "C", "C", "C", "C", "C", "C", "C", "C", "C", "C", "C", "C", "C", "C", "C", "C", "C", "C", "C", "C", "C", "C", "C", "C", "C", "C", "C", "C", "C", "C", "C", "C", "C", "C", "C", "C", "C", "C", "C", "C", "C", "C", "C", "C", "C", "C", "C", "C", "C", "C", "C", "C", "C", "C", "C", "C", "C", "C", "C", "C", "C", "C", "C", "C", "C", "C", "C", "C", "C", "C", "C", "C", "C", "C", "C", "C", "C", "C", "C", "C", "C", "C", "C", "C", "C", "C", "C", "C", "C", "C", "C", "C", "C", "C", "C", "C", "C", "C", "C", "C", "C", "C", "C", "C", "C", "C", "C", "C", "C", "C", "C", "C", "C", "C", "C", "C", "C", "C", "C", "C", "C", "C", "C", "C", "C", "C", "C", "C", "C", "C", "H", "H", "H", "H", "H", "H", "H", "H", "H", "H", "H", "H", "Ga", "Ga", "Nb", "Nb", "Nb", "Nb", "Nb", "Nb", "Nb", "Nb", "Nb", "Nb", "Ga", "Ga", "Nb", "Nb", "Ga", "Ga", "Nb", "Nb", "Nb", "Nb", "Nb", "Nb", "Ga", "Ga", "Nb", "Nb", "Nb", "Nb", "Nb", "Nb", "Ga", "Ga", "Nb", "Nb", "Nb", "Nb", "Nb", "Nb"], "cartesian_positions_angstrom": [[-1.119, 2.286, -14.635], [-4.896, 5.846, -14.632], [-5.867, 1.413, -14.554], [-2.091, 4.974, -14.555], [-3.92, 3.158, -14.548], [-0.143, 6.719, -14.545], [-3.011, 0.503, -13.17], [-6.786, 4.064, -13.167], [-2.023, 3.135, -12.149], [-0.241, 1.422, -12.155], [-5.792, 6.696, -12.145], [-4.008, 4.984, -12.148], [-4.895, 2.283, -12.053], [-1.125, 5.844, -12.054], [-5.022, 2.989, -9.069], [-2.506, 6.555, -9.071], [-6.286, 5.016, -9.069], [-1.254, 5.019, -9.069], [-2.51, 2.982, -9.069], [-3.772, 1.463, -9.073], [-3.763, 5.025, -9.069], [-5.032, 6.546, -9.066], [-1.257, 1.463, -9.071], [0.004, 6.55, -9.069], [-6.276, 1.466, -9.068], [0.008, 2.983, -9.062], [-2.511, 0.02, -8.15], [-6.287, 4.43, -8.148], [-5.028, 3.579, -8.149], [-3.77, 0.874, -8.152], [-5.03, 0.023, -8.148], [-1.252, 0.87, -8.151], [-3.769, 4.426, -8.147], [0.008, 3.581, -8.148], [0.007, 0.022, -8.149], [-6.288, 0.873, -8.148], [-1.251, 4.43, -8.147], [-2.509, 3.578, -8.147], [-2.512, 6.227, -6.921], [-3.772, 1.783, -6.922], [-6.291, 5.344, -6.922], [-5.031, 6.225, -6.923], [-6.289, 1.785, -6.92], [-1.252, 1.782, -6.924], [-3.771, 5.344, -6.924], [0.007, 2.667, -6.922], [-1.253, 5.344, -6.922], [0.004, 6.228, -6.924], [-5.031, 2.667, -6.922], [-2.51, 2.664, -6.921], [-1.254, 4.454, -5.664], [-3.771, 4.452, -5.665], [-3.775, 0.894, -5.663], [-5.032, -0.002, -5.666], [0.005, 3.56, -5.666], [-1.254, 0.89, -5.668], [-6.29, 4.455, -5.665], [-5.031, 3.559, -5.664], [-2.511, 3.557, -5.664], [-2.516, -0.002, -5.665], [-6.291, 0.89, -5.665], [0.004, -0.006, -5.664], [-2.516, 2.67, -4.406], [-6.293, 5.342, -4.406], [-5.034, 6.232, -4.408], [-3.775, 5.34, -4.407], [-5.035, 2.669, -4.406], [-6.293, 1.779, -4.407], [-2.515, 6.231, -4.405], [-1.258, 1.777, -4.409], [-1.256, 5.341, -4.405], [0.001, 2.67, -4.409], [0.002, 6.231, -4.406], [-3.775, 1.781, -4.406], [0.0, 0.0, -3.147], [-1.259, 4.451, -3.147], [0.0, 3.561, -3.147], [-1.259, 0.89, -3.147], [-5.036, 0.0, -3.147], [-6.294, 4.451, -3.147], [-5.036, 3.561, -3.147], [-6.294, 0.89, -3.147], [-2.518, 0.0, -3.147], [-3.777, 4.451, -3.147], [-2.518, 3.561, -3.147], [-3.777, 0.89, -3.147], [-6.294, 1.78, -1.888], [0.0, 6.231, -1.888], [-6.294, 5.341, -1.888], [0.0, 2.67, -1.888], [-3.777, 1.78, -1.888], [-5.036, 6.231, -1.888], [-3.777, 5.341, -1.888], [-5.036, 2.67, -1.888], [-1.259, 1.78, -1.888], [-2.518, 6.231, -1.888], [-1.259, 5.341, -1.888], [-2.518, 2.67, -1.888], [-5.036, 3.561, -0.629], [-6.294, 0.89, -0.629], [-5.036, 0.0, -0.629], [-6.294, 4.451, -0.629], [-2.518, 3.561, -0.629], [-3.777, 0.89, -0.629], [-2.518, 0.0, -0.629], [-3.777, 4.451, -0.629], [0.0, 3.561, -0.629], [-1.259, 0.89, -0.629], [0.0, 0.0, -0.629], [-1.259, 4.451, -0.629], [-3.777, 5.341, 0.629], [-5.036, 2.67, 0.629], [-3.777, 1.78, 0.629], [-5.036, 6.231, 0.629], [-1.259, 5.341, 0.629], [-2.518, 2.67, 0.629], [-1.259, 1.78, 0.629], [-2.518, 6.231, 0.629], [-6.294, 5.341, 0.629], [-7.553, 2.67, 0.629], [-6.294, 1.78, 0.629], [-7.553, 6.231, 0.629], [-2.518, 0.0, 1.888], [-3.777, 4.451, 1.888], [-2.518, 3.561, 1.888], [-3.777, 0.89, 1.888], [0.0, 0.0, 1.888], [-1.259, 4.451, 1.888], [0.0, 3.561, 1.888], [-1.259, 0.89, 1.888], [-5.036, 0.0, 1.888], [-6.294, 4.451, 1.888], [-5.036, 3.561, 1.888], [-6.294, 0.89, 1.888], [-1.259, 1.78, 3.147], [-2.518, 6.231, 3.147], [-1.259, 5.341, 3.147], [-2.518, 2.67, 3.147], [-6.294, 1.78, 3.147], [-7.553, 6.231, 3.147], [-6.294, 5.341, 3.147], [-7.553, 2.67, 3.147], [-3.777, 1.78, 3.147], [-5.036, 6.231, 3.147], [-3.777, 5.341, 3.147], [-5.036, 2.67, 3.147], [-2.518, 0.001, 4.404], [-2.518, 3.563, 4.404], [-1.258, 4.449, 4.402], [-1.259, 0.89, 4.406], [-3.778, 4.45, 4.403], [-7.554, 3.561, 4.404], [-7.553, 0.003, 4.403], [-5.036, 3.562, 4.403], [-6.295, 4.447, 4.402], [-5.036, 0.002, 4.405], [-3.778, 0.89, 4.406], [-6.294, 0.891, 4.405], [-6.295, 5.341, 5.655], [-7.556, 2.673, 5.66], [-2.52, 2.674, 5.661], [-7.556, 6.232, 5.658], [-5.037, 2.673, 5.658], [-3.777, 5.34, 5.657], [-2.52, 6.233, 5.66], [-1.26, 1.782, 5.661], [-1.261, 5.34, 5.657], [-6.296, 1.781, 5.659], [-5.035, 6.231, 5.66], [-3.777, 1.781, 5.662], [-5.036, -0.001, 6.917], [-6.296, 4.454, 6.914], [-7.554, 7.123, 6.916], [-2.519, -0.002, 6.916], [-7.555, 3.563, 6.915], [-3.778, 0.89, 6.917], [-1.263, 0.89, 6.916], [-5.036, 3.562, 6.916], [-1.261, 4.454, 6.915], [-2.521, 3.562, 6.917], [-3.778, 4.455, 6.916], [-6.294, 0.892, 6.914], [-7.553, 2.669, 8.174], [-6.297, 5.344, 8.175], [-5.036, 6.228, 8.175], [-6.296, 1.783, 8.175], [-7.555, 6.229, 8.173], [-1.259, 1.785, 8.175], [-1.261, 5.344, 8.176], [-2.517, 2.671, 8.176], [-5.037, 2.668, 8.176], [-3.776, 1.786, 8.177], [-2.519, 6.227, 8.175], [-3.777, 5.345, 8.176], [-6.298, 4.433, 9.406], [-1.261, 4.432, 9.404], [-2.52, 3.581, 9.406], [-6.294, 0.87, 9.404], [-7.556, 3.58, 9.404], [-1.263, 0.873, 9.403], [-5.038, 3.586, 9.403], [-7.557, 0.024, 9.401], [-3.774, 0.867, 9.403], [-5.034, 0.018, 9.404], [-3.778, 4.435, 9.404], [-2.517, 0.015, 9.404], [-6.294, 5.034, 10.324], [-2.518, 2.989, 10.324], [-7.554, 2.986, 10.323], [-1.262, 5.032, 10.318], [-6.294, 1.462, 10.323], [-5.035, 6.554, 10.329], [-7.559, 6.546, 10.317], [-1.257, 1.469, 10.322], [-3.776, 1.469, 10.325], [-2.523, 6.534, 10.321], [-3.779, 5.021, 10.328], [-5.042, 2.985, 10.327], [-0.619, 2.223, 13.231], [-4.394, 5.783, 13.231], [-3.516, 1.368, 13.292], [-5.279, 3.07, 13.296], [-7.278, 4.92, 13.344], [-1.514, 6.641, 13.346], [-2.508, 4.003, 14.348], [-6.285, 0.442, 14.349], [-7.188, 3.089, 15.723], [-1.592, 1.348, 15.725], [-3.419, 6.652, 15.727], [-5.36, 4.906, 15.728], [-4.39, 2.216, 15.792], [-0.614, 5.776, 15.816], [-2.5, 3.992, 17.032], [-6.274, 0.436, 17.032], [-0.609, 2.215, 18.319], [-4.386, 5.775, 18.321], [-7.195, 4.904, 18.336], [-3.421, 1.346, 18.331], [-1.586, 6.649, 18.338], [-5.36, 3.086, 18.333], [-2.5, 3.999, 19.583], [-6.278, 0.439, 19.583], [-0.609, 5.776, 20.908], [-4.386, 2.216, 20.907], [-5.359, 4.911, 20.91], [-1.583, 1.351, 20.909], [-7.19, 3.08, 20.91], [-3.414, 6.642, 20.91], [-2.496, 3.993, 22.234], [-6.273, 0.433, 22.234], [-0.607, 2.214, 23.495], [-4.384, 5.774, 23.495], [-7.194, 4.904, 23.483], [-3.418, 1.344, 23.483], [-1.582, 6.646, 23.486], [-5.359, 3.085, 23.486], [-2.497, 3.998, 24.78], [-6.274, 0.438, 24.783]]}, "structure_relaxed_in_r2scan": {"lattice_angstrom": [[0.0, 7.121, 0.0], [-7.553, 0.0, 0.0], [0.515, 3.492, 40.431]], "species": ["Ga", "Ga", "Nb", "Nb", "Nb", "Nb", "Nb", "Nb", "Nb", "Nb", "Nb", "Nb", "Ga", "Ga", "H", "H", "H", "H", "H", "H", "H", "H", "H", "H", "H", "H", "C", "C", "C", "C", "C", "C", "C", "C", "C", "C", "C", "C", "C", "C", "C", "C", "C", "C", "C", "C", "C", "C", "C", "C", "C", "C", "C", "C", "C", "C", "C", "C", "C", "C", "C", "C", "C", "C", "C", "C", "C", "C", "C", "C", "C", "C", "C", "C", "C", "C", "C", "C", "C", "C", "C", "C", "C", "C", "C", "C", "C", "C", "C", "C", "C", "C", "C", "C", "C", "C", "C", "C", "C", "C", "C", "C", "C", "C", "C", "C", "C", "C", "C", "C", "C", "C", "C", "C", "C", "C", "C", "C", "C", "C", "C", "C", "C", "C", "C", "C", "C", "C", "C", "C", "C", "C", "C", "C", "C", "C", "C", "C", "C", "C", "C", "C", "C", "C", "C", "C", "C", "C", "C", "C", "C", "C", "C", "C", "C", "C", "C", "C", "C", "C", "C", "C", "C", "C", "C", "C", "C", "C", "C", "C", "C", "C", "C", "C", "C", "C", "C", "C", "C", "C", "C", "C", "C", "C", "C", "C", "C", "C", "C", "C", "C", "C", "C", "C", "C", "C", "C", "C", "C", "C", "C", "C", "C", "C", "C", "C", "H", "H", "H", "H", "H", "H", "H", "H", "H", "H", "H", "H", "Ga", "Ga", "Nb", "Nb", "Nb", "Nb", "Nb", "Nb", "Nb", "Nb", "Nb", "Nb", "Ga", "Ga", "Nb", "Nb", "Ga", "Ga", "Nb", "Nb", "Nb", "Nb", "Nb", "Nb", "Ga", "Ga", "Nb", "Nb", "Nb", "Nb", "Nb", "Nb", "Ga", "Ga", "Nb", "Nb", "Nb", "Nb", "Nb", "Nb"], "cartesian_positions_angstrom": [[-1.128, 2.28, -14.494], [-4.904, 5.84, -14.494], [-5.88, 1.416, -14.44], [-2.103, 4.977, -14.439], [-3.929, 3.141, -14.43], [-0.152, 6.702, -14.43], [-3.018, 0.498, -13.018], [-6.795, 4.059, -13.018], [-2.031, 3.13, -12.01], [-0.227, 1.419, -12.022], [-5.804, 6.691, -12.009], [-4.004, 4.981, -12.017], [-4.91, 2.275, -11.945], [-1.134, 5.836, -11.945], [-5.04, 2.984, -9.076], [-2.518, 6.553, -9.082], [-6.299, 5.01, -9.082], [-1.259, 5.028, -9.076], [-2.519, 2.986, -9.086], [-3.776, 1.462, -9.082], [-3.778, 5.019, -9.084], [-5.034, 6.559, -9.084], [-1.263, 1.456, -9.087], [-0.005, 6.546, -9.074], [-6.296, 1.466, -9.076], [-0.004, 2.996, -9.084], [-2.52, 0.017, -8.16], [-6.298, 4.428, -8.156], [-5.039, 3.576, -8.158], [-3.776, 0.875, -8.161], [-5.036, 0.026, -8.156], [-1.262, 0.868, -8.159], [-3.779, 4.426, -8.156], [-0.004, 3.58, -8.158], [-0.002, 0.018, -8.154], [-6.298, 0.873, -8.154], [-1.26, 4.436, -8.158], [-2.517, 3.58, -8.16], [-2.52, 6.228, -6.928], [-3.78, 1.783, -6.929], [-6.298, 5.342, -6.928], [-5.04, 6.228, -6.931], [-6.297, 1.784, -6.926], [-1.261, 1.783, -6.932], [-3.78, 5.345, -6.93], [-0.002, 2.668, -6.93], [-1.261, 5.344, -6.927], [-0.002, 6.228, -6.925], [-5.038, 2.669, -6.926], [-2.521, 2.666, -6.93], [-1.261, 4.452, -5.666], [-3.778, 4.451, -5.667], [-3.778, 0.892, -5.666], [-5.037, -0.0, -5.667], [-0.003, 3.559, -5.666], [-1.261, 0.892, -5.668], [-6.297, 4.451, -5.666], [-5.037, 3.56, -5.665], [-2.519, 3.559, -5.667], [-2.52, -0.002, -5.666], [-6.296, 0.892, -5.664], [-0.002, -0.0, -5.664], [-2.518, 2.67, -4.407], [-6.294, 5.34, -4.407], [-5.035, 6.232, -4.408], [-3.777, 5.34, -4.407], [-5.036, 2.671, -4.406], [-6.295, 1.78, -4.405], [-2.518, 6.231, -4.406], [-1.259, 1.779, -4.407], [-1.259, 5.34, -4.406], [-0.001, 2.671, -4.407], [0.0, 6.231, -4.406], [-3.777, 1.78, -4.406], [0.0, 0.0, -3.147], [-1.259, 4.451, -3.147], [0.0, 3.561, -3.147], [-1.259, 0.89, -3.147], [-5.036, 0.0, -3.147], [-6.294, 4.451, -3.147], [-5.036, 3.561, -3.147], [-6.294, 0.89, -3.147], [-2.518, 0.0, -3.147], [-3.777, 4.451, -3.147], [-2.518, 3.561, -3.147], [-3.777, 0.89, -3.147], [-6.294, 1.78, -1.888], [0.0, 6.231, -1.888], [-6.294, 5.341, -1.888], [0.0, 2.67, -1.888], [-3.777, 1.78, -1.888], [-5.036, 6.231, -1.888], [-3.777, 5.341, -1.888], [-5.036, 2.67, -1.888], [-1.259, 1.78, -1.888], [-2.518, 6.231, -1.888], [-1.259, 5.341, -1.888], [-2.518, 2.67, -1.888], [-5.036, 3.561, -0.629], [-6.294, 0.89, -0.629], [-5.036, 0.0, -0.629], [-6.294, 4.451, -0.629], [-2.518, 3.561, -0.629], [-3.777, 0.89, -0.629], [-2.518, 0.0, -0.629], [-3.777, 4.451, -0.629], [0.0, 3.561, -0.629], [-1.259, 0.89, -0.629], [0.0, 0.0, -0.629], [-1.259, 4.451, -0.629], [-3.777, 5.341, 0.629], [-5.036, 2.67, 0.629], [-3.777, 1.78, 0.629], [-5.036, 6.231, 0.629], [-1.259, 5.341, 0.629], [-2.518, 2.67, 0.629], [-1.259, 1.78, 0.629], [-2.518, 6.231, 0.629], [-6.294, 5.341, 0.629], [-7.553, 2.67, 0.629], [-6.294, 1.78, 0.629], [-7.553, 6.231, 0.629], [-2.518, 0.0, 1.888], [-3.777, 4.451, 1.888], [-2.518, 3.561, 1.888], [-3.777, 0.89, 1.888], [0.0, 0.0, 1.888], [-1.259, 4.451, 1.888], [0.0, 3.561, 1.888], [-1.259, 0.89, 1.888], [-5.036, 0.0, 1.888], [-6.294, 4.451, 1.888], [-5.036, 3.561, 1.888], [-6.294, 0.89, 1.888], [-1.259, 1.78, 3.147], [-2.518, 6.231, 3.147], [-1.259, 5.341, 3.147], [-2.518, 2.67, 3.147], [-6.294, 1.78, 3.147], [-7.553, 6.231, 3.147], [-6.294, 5.341, 3.147], [-7.553, 2.67, 3.147], [-3.777, 1.78, 3.147], [-5.036, 6.231, 3.147], [-3.777, 5.341, 3.147], [-5.036, 2.67, 3.147], [-2.517, 0.0, 4.406], [-2.517, 3.56, 4.406], [-1.259, 4.452, 4.407], [-1.259, 0.89, 4.406], [-3.776, 4.451, 4.406], [-7.554, 3.56, 4.406], [-7.554, 0.0, 4.406], [-5.035, 3.561, 4.406], [-6.295, 4.45, 4.405], [-5.036, 0.001, 4.406], [-3.776, 0.89, 4.406], [-6.295, 0.89, 4.406], [-6.293, 5.341, 5.664], [-7.553, 2.67, 5.664], [-2.518, 2.671, 5.666], [-7.552, 6.231, 5.666], [-5.036, 2.671, 5.665], [-3.777, 5.34, 5.665], [-2.518, 6.231, 5.664], [-1.259, 1.781, 5.664], [-1.259, 5.342, 5.666], [-6.294, 1.78, 5.665], [-5.035, 6.232, 5.665], [-3.777, 1.78, 5.666], [-5.035, 0.001, 6.923], [-6.296, 4.451, 6.922], [-7.555, 7.12, 6.925], [-2.516, -0.002, 6.923], [-7.554, 3.558, 6.923], [-3.775, 0.889, 6.924], [-1.26, 0.892, 6.923], [-5.036, 3.562, 6.924], [-1.258, 4.453, 6.924], [-2.516, 3.56, 6.925], [-3.775, 4.45, 6.922], [-6.296, 0.89, 6.924], [-7.552, 2.666, 8.184], [-6.293, 5.344, 8.185], [-5.034, 6.228, 8.182], [-6.293, 1.784, 8.185], [-7.553, 6.226, 8.187], [-1.26, 1.785, 8.184], [-1.259, 5.344, 8.188], [-2.519, 2.668, 8.187], [-5.035, 2.668, 8.188], [-3.777, 1.783, 8.188], [-2.519, 6.227, 8.185], [-3.777, 5.342, 8.183], [-6.298, 4.432, 9.415], [-1.257, 4.432, 9.416], [-2.515, 3.58, 9.417], [-6.296, 0.871, 9.414], [-7.554, 3.575, 9.414], [-1.258, 0.876, 9.414], [-5.035, 3.586, 9.414], [-7.556, 0.019, 9.415], [-3.775, 0.864, 9.414], [-5.037, 0.017, 9.413], [-3.773, 4.434, 9.415], [-2.513, 0.017, 9.415], [-6.295, 5.026, 10.339], [-2.513, 2.995, 10.341], [-7.556, 2.982, 10.333], [-1.257, 5.018, 10.342], [-6.299, 1.456, 10.337], [-5.039, 6.55, 10.333], [-7.556, 6.554, 10.341], [-1.255, 1.47, 10.333], [-3.776, 1.457, 10.342], [-2.515, 6.545, 10.339], [-3.771, 5.022, 10.335], [-5.034, 2.994, 10.343], [-0.611, 2.221, 13.229], [-4.387, 5.782, 13.229], [-3.492, 1.368, 13.289], [-5.283, 3.073, 13.291], [-7.257, 4.922, 13.306], [-1.518, 6.641, 13.307], [-2.499, 4.001, 14.301], [-6.278, 0.439, 14.301], [-7.19, 3.08, 15.721], [-1.589, 1.357, 15.718], [-3.416, 6.642, 15.722], [-5.363, 4.915, 15.718], [-4.389, 2.218, 15.777], [-0.613, 5.779, 15.782], [-2.501, 3.996, 17.036], [-6.277, 0.436, 17.035], [-0.614, 2.217, 18.285], [-4.39, 5.778, 18.285], [-7.155, 4.921, 18.296], [-3.379, 1.363, 18.297], [-1.625, 6.633, 18.295], [-5.4, 3.071, 18.295], [-2.503, 3.999, 19.557], [-6.28, 0.438, 19.557], [-0.612, 5.776, 20.859], [-4.389, 2.216, 20.859], [-5.41, 4.912, 20.859], [-1.633, 1.352, 20.859], [-7.145, 3.08, 20.859], [-3.369, 6.641, 20.859], [-2.498, 3.993, 22.162], [-6.275, 0.433, 22.162], [-0.611, 2.214, 23.433], [-4.388, 5.775, 23.433], [-7.153, 4.919, 23.422], [-3.376, 1.359, 23.422], [-1.623, 6.63, 23.422], [-5.399, 3.069, 23.421], [-2.501, 3.994, 24.682], [-6.278, 0.433, 24.682]]}}, {"contact_face": "(100)", "contact_strains_percent": [3.5, -2.4], "area_angstrom2": 53.8, "formula": "C192H24Ga14Nb40", "electron_barrier_eV": 4.82, "hole_barrier_eV": 0.47, "interface_energy_J_per_m2": 0.98, "k_mesh": [6, 4, 1], "largest_force_eV_per_angstrom": 0.152, "relaxation_settled": true, "thickest_mixed_layer_angstrom": 0.0, "contact_atoms": 54, "contact_atoms_over_3.6_angstrom_from_the_semiconductors": 54, "structure_from_the_learned_potential": {"lattice_angstrom": [[5.035, 0.0, 0.0], [0.0, 10.682, 0.0], [1.814, 2.776, 42.152]], "species": ["Ga", "Ga", "Nb", "Nb", "Nb", "Nb", "Nb", "Nb", "Nb", "Nb", "Nb", "Nb", "Ga", "Ga", "H", "H", "H", "H", "H", "H", "H", "H", "H", "H", "H", "H", "C", "C", "C", "C", "C", "C", "C", "C", "C", "C", "C", "C", "C", "C", "C", "C", "C", "C", "C", "C", "C", "C", "C", "C", "C", "C", "C", "C", "C", "C", "C", "C", "C", "C", "C", "C", "C", "C", "C", "C", "C", "C", "C", "C", "C", "C", "C", "C", "C", "C", "C", "C", "C", "C", "C", "C", "C", "C", "C", "C", "C", "C", "C", "C", "C", "C", "C", "C", "C", "C", "C", "C", "C", "C", "C", "C", "C", "C", "C", "C", "C", "C", "C", "C", "C", "C", "C", "C", "C", "C", "C", "C", "C", "C", "C", "C", "C", "C", "C", "C", "C", "C", "C", "C", "C", "C", "C", "C", "C", "C", "C", "C", "C", "C", "C", "C", "C", "C", "C", "C", "C", "C", "C", "C", "C", "C", "C", "C", "C", "C", "C", "C", "C", "C", "C", "C", "C", "C", "C", "C", "C", "C", "C", "C", "C", "C", "C", "C", "C", "C", "C", "C", "C", "C", "C", "C", "C", "C", "C", "C", "C", "C", "C", "C", "C", "C", "C", "C", "C", "C", "C", "C", "C", "C", "C", "C", "C", "C", "C", "C", "C", "C", "C", "C", "C", "C", "C", "C", "C", "C", "C", "C", "H", "H", "H", "H", "H", "H", "H", "H", "H", "H", "H", "H", "Ga", "Ga", "Nb", "Nb", "Nb", "Nb", "Nb", "Nb", "Nb", "Nb", "Nb", "Nb", "Ga", "Ga", "Nb", "Nb", "Ga", "Ga", "Nb", "Nb", "Nb", "Nb", "Nb", "Nb", "Ga", "Ga", "Nb", "Nb", "Nb", "Nb", "Nb", "Nb", "Ga", "Ga", "Nb", "Nb", "Nb", "Nb", "Nb", "Nb"], "cartesian_positions_angstrom": [[3.199, 9.414, -15.956], [3.199, 4.072, -15.948], [1.959, 6.743, -15.871], [4.44, 1.4, -15.876], [1.957, 1.402, -15.867], [4.441, 6.741, -15.868], [0.681, 9.416, -14.488], [0.681, 4.075, -14.482], [3.186, 0.01, -13.475], [3.205, 8.144, -13.471], [3.202, 5.347, -13.46], [3.186, 2.803, -13.461], [0.667, 1.403, -13.365], [0.687, 6.748, -13.364], [-0.004, 6.797, -10.333], [2.516, 10.367, -10.324], [1.277, 4.766, -10.327], [1.263, 1.216, -10.333], [3.77, 4.758, -10.323], [3.781, 1.205, -10.324], [3.78, 8.325, -10.323], [5.038, 3.244, -10.331], [0.002, 10.37, -10.323], [2.519, 6.808, -10.324], [1.26, 8.325, -10.324], [2.524, 3.252, -10.327], [0.001, 6.214, -9.407], [2.516, 9.771, -9.403], [0.001, 9.777, -9.405], [1.262, 5.36, -9.407], [1.257, 8.92, -9.406], [3.777, 1.8, -9.404], [1.263, 1.8, -9.408], [2.519, 6.215, -9.404], [3.776, 5.362, -9.406], [3.778, 8.924, -9.402], [0.001, 2.654, -9.407], [2.521, 2.655, -9.405], [-0.0, 7.118, -8.177], [3.777, 8.002, -8.182], [2.518, 0.009, -8.18], [1.258, 8.003, -8.181], [5.037, 0.004, -8.176], [2.517, 7.12, -8.173], [1.258, 4.449, -8.178], [1.258, 0.89, -8.177], [3.779, 0.887, -8.178], [2.516, 3.566, -8.178], [3.774, 4.448, -8.181], [-0.001, 3.566, -8.178], [3.776, 8.895, -6.925], [1.258, 8.894, -6.922], [2.517, 9.786, -6.927], [-0.0, 9.786, -6.922], [1.258, 1.78, -6.915], [-0.001, 6.229, -6.918], [1.258, 5.34, -6.918], [-0.0, 2.672, -6.92], [2.518, 2.669, -6.923], [3.775, 5.339, -6.92], [3.777, 1.78, -6.92], [2.516, 6.228, -6.917], [0.0, 3.562, -5.661], [2.517, 3.558, -5.665], [3.777, 8.011, -5.659], [1.261, 4.448, -5.66], [3.774, 4.446, -5.662], [1.261, 0.888, -5.655], [0.001, 7.122, -5.66], [2.52, 7.118, -5.658], [-0.0, 0.001, -5.667], [2.52, -0.002, -5.669], [3.776, 0.889, -5.661], [1.262, 8.008, -5.659], [-0.0, 2.673, -4.402], [2.517, 2.674, -4.405], [2.52, 6.229, -4.399], [0.0, 6.23, -4.402], [5.035, 9.796, -4.406], [3.778, 5.337, -4.405], [2.517, 9.795, -4.406], [1.261, 5.34, -4.403], [3.777, 8.903, -4.401], [1.258, 1.784, -4.399], [1.258, 8.902, -4.403], [3.776, 1.782, -4.403], [0.0, 7.121, -3.147], [3.777, 4.451, -3.147], [0.0, 0.0, -3.147], [3.777, 8.011, -3.147], [0.0, 3.561, -3.147], [3.777, 0.89, -3.147], [2.518, 7.121, -3.147], [1.259, 4.451, -3.147], [2.518, 0.0, -3.147], [1.259, 8.011, -3.147], [2.518, 3.561, -3.147], [1.259, 0.89, -3.147], [1.259, 8.902, -1.888], [0.0, 6.231, -1.888], [1.259, 1.78, -1.888], [0.0, 9.792, -1.888], [1.259, 5.341, -1.888], [0.0, 2.67, -1.888], [3.777, 8.902, -1.888], [2.518, 6.231, -1.888], [3.777, 1.78, -1.888], [2.518, 9.792, -1.888], [3.777, 5.341, -1.888], [2.518, 2.67, -1.888], [2.518, 0.0, -0.629], [1.259, 8.011, -0.629], [2.518, 3.561, -0.629], [1.259, 0.89, -0.629], [2.518, 7.121, -0.629], [1.259, 4.451, -0.629], [0.0, 0.0, -0.629], [3.777, 8.011, -0.629], [0.0, 3.561, -0.629], [3.777, 0.89, -0.629], [0.0, 7.121, -0.629], [3.777, 4.451, -0.629], [3.777, 1.78, 0.629], [2.518, 9.792, 0.629], [3.777, 5.341, 0.629], [2.518, 2.67, 0.629], [3.777, 8.902, 0.629], [2.518, 6.231, 0.629], [1.259, 1.78, 0.629], [0.0, 9.792, 0.629], [1.259, 5.341, 0.629], [0.0, 2.67, 0.629], [1.259, 8.902, 0.629], [0.0, 6.231, 0.629], [0.0, 3.561, 1.888], [3.777, 0.89, 1.888], [0.0, 7.121, 1.888], [3.777, 4.451, 1.888], [0.0, 0.0, 1.888], [3.777, 8.011, 1.888], [2.518, 3.561, 1.888], [1.259, 0.89, 1.888], [2.518, 7.121, 1.888], [1.259, 4.451, 1.888], [2.518, 0.0, 1.888], [1.259, 8.011, 1.888], [1.259, 5.341, 3.147], [0.0, 2.67, 3.147], [1.259, 8.902, 3.147], [0.0, 6.231, 3.147], [1.259, 1.78, 3.147], [0.0, 9.792, 3.147], [3.777, 5.341, 3.147], [2.518, 2.67, 3.147], [3.777, 8.902, 3.147], [2.518, 6.231, 3.147], [3.777, 1.78, 3.147], [2.518, 9.792, 3.147], [0.002, 0.001, 4.404], [2.52, 7.122, 4.398], [1.262, 4.454, 4.403], [3.777, 0.89, 4.402], [2.517, 0.001, 4.406], [5.038, 3.562, 4.403], [1.259, 0.894, 4.406], [0.002, 7.12, 4.399], [2.517, 3.558, 4.403], [3.776, 4.45, 4.405], [1.26, 8.011, 4.403], [3.78, 8.011, 4.402], [-0.002, 9.79, 5.662], [1.261, 5.347, 5.663], [1.26, 8.904, 5.66], [2.519, 9.792, 5.665], [0.001, 6.236, 5.659], [2.519, 2.675, 5.667], [0.0, 2.674, 5.665], [3.779, 5.345, 5.661], [3.775, 8.902, 5.66], [2.521, 6.234, 5.656], [3.777, 1.782, 5.661], [1.26, 1.784, 5.665], [2.519, 3.566, 6.927], [3.78, 4.455, 6.922], [1.264, 8.01, 6.919], [2.52, 7.118, 6.918], [5.038, 7.123, 6.922], [3.776, 8.011, 6.919], [2.52, -0.002, 6.926], [-0.001, 10.679, 6.922], [3.779, 0.89, 6.921], [1.26, 4.455, 6.921], [0.003, 3.562, 6.927], [1.257, 0.889, 6.922], [2.519, 6.233, 8.18], [2.519, 2.665, 8.18], [3.78, 5.349, 8.181], [3.777, 1.782, 8.182], [1.26, 8.9, 8.18], [2.515, 9.79, 8.189], [3.774, 8.905, 8.178], [0.004, 6.233, 8.183], [0.002, 9.783, 8.176], [1.262, 5.346, 8.181], [0.002, 2.663, 8.181], [1.261, 1.78, 8.184], [2.52, 7.142, 9.412], [3.776, 0.872, 9.41], [3.775, 4.435, 9.406], [3.777, 7.998, 9.41], [1.254, 0.868, 9.411], [1.261, 4.434, 9.41], [-0.0, 7.144, 9.413], [2.517, 3.578, 9.407], [0.001, 3.581, 9.405], [1.26, 7.995, 9.413], [-0.005, 0.016, 9.4], [2.518, 0.017, 9.42], [2.525, 6.546, 10.327], [3.783, 1.47, 10.325], [3.772, 8.594, 10.329], [1.246, 1.461, 10.329], [3.772, 5.021, 10.329], [5.04, 6.55, 10.333], [1.273, 5.024, 10.331], [5.024, 10.094, 10.314], [0.009, 2.982, 10.326], [1.264, 8.592, 10.331], [2.509, 2.989, 10.33], [2.521, 10.114, 10.344], [2.494, 4.182, 13.398], [2.496, 9.521, 13.388], [5.015, 0.248, 13.474], [5.009, 2.777, 13.477], [5.012, 5.575, 13.508], [5.012, 8.119, 13.507], [2.497, 1.511, 14.508], [2.497, 6.851, 14.517], [1.22, 9.517, 15.892], [1.22, 4.172, 15.898], [3.771, 9.516, 15.894], [3.772, 4.172, 15.898], [5.015, 1.505, 15.968], [5.015, 6.845, 15.986], [2.496, 6.847, 17.244], [2.496, 1.504, 17.237], [2.497, 4.174, 18.496], [2.497, 9.515, 18.494], [5.014, 8.179, 18.516], [5.014, 2.835, 18.51], [5.015, 5.518, 18.519], [5.015, 0.179, 18.51], [2.494, 6.846, 19.743], [2.494, 1.504, 19.74], [5.015, 6.848, 21.09], [5.015, 1.507, 21.086], [3.768, 4.175, 21.088], [3.768, 9.516, 21.088], [1.222, 4.177, 21.09], [1.223, 9.518, 21.089], [2.494, 6.85, 22.437], [2.494, 1.509, 22.434], [2.495, 4.179, 23.677], [2.496, 9.519, 23.678], [5.013, 8.181, 23.67], [5.012, 2.841, 23.666], [5.013, 5.522, 23.668], [5.014, 0.18, 23.665], [2.494, 6.851, 24.939], [2.494, 1.51, 24.934]]}, "structure_relaxed_in_r2scan": {"lattice_angstrom": [[5.035, 0.0, 0.0], [0.0, 10.682, 0.0], [1.814, 2.774, 41.777]], "species": ["Ga", "Ga", "Nb", "Nb", "Nb", "Nb", "Nb", "Nb", "Nb", "Nb", "Nb", "Nb", "Ga", "Ga", "H", "H", "H", "H", "H", "H", "H", "H", "H", "H", "H", "H", "C", "C", "C", "C", "C", "C", "C", "C", "C", "C", "C", "C", "C", "C", "C", "C", "C", "C", "C", "C", "C", "C", "C", "C", "C", "C", "C", "C", "C", "C", "C", "C", "C", "C", "C", "C", "C", "C", "C", "C", "C", "C", "C", "C", "C", "C", "C", "C", "C", "C", "C", "C", "C", "C", "C", "C", "C", "C", "C", "C", "C", "C", "C", "C", "C", "C", "C", "C", "C", "C", "C", "C", "C", "C", "C", "C", "C", "C", "C", "C", "C", "C", "C", "C", "C", "C", "C", "C", "C", "C", "C", "C", "C", "C", "C", "C", "C", "C", "C", "C", "C", "C", "C", "C", "C", "C", "C", "C", "C", "C", "C", "C", "C", "C", "C", "C", "C", "C", "C", "C", "C", "C", "C", "C", "C", "C", "C", "C", "C", "C", "C", "C", "C", "C", "C", "C", "C", "C", "C", "C", "C", "C", "C", "C", "C", "C", "C", "C", "C", "C", "C", "C", "C", "C", "C", "C", "C", "C", "C", "C", "C", "C", "C", "C", "C", "C", "C", "C", "C", "C", "C", "C", "C", "C", "C", "C", "C", "C", "C", "C", "C", "C", "C", "C", "C", "C", "C", "C", "C", "C", "C", "C", "H", "H", "H", "H", "H", "H", "H", "H", "H", "H", "H", "H", "Ga", "Ga", "Nb", "Nb", "Nb", "Nb", "Nb", "Nb", "Nb", "Nb", "Nb", "Nb", "Ga", "Ga", "Nb", "Nb", "Ga", "Ga", "Nb", "Nb", "Nb", "Nb", "Nb", "Nb", "Ga", "Ga", "Nb", "Nb", "Nb", "Nb", "Nb", "Nb", "Ga", "Ga", "Nb", "Nb", "Nb", "Nb", "Nb", "Nb"], "cartesian_positions_angstrom": [[3.199, 9.414, -15.744], [3.199, 4.074, -15.739], [1.956, 6.744, -15.683], [4.441, 1.403, -15.688], [1.957, 1.405, -15.674], [4.44, 6.742, -15.678], [0.68, 9.416, -14.27], [0.68, 4.076, -14.267], [3.189, 0.013, -13.273], [3.203, 8.139, -13.271], [3.202, 5.351, -13.264], [3.189, 2.799, -13.263], [0.671, 1.405, -13.193], [0.684, 6.747, -13.192], [0.009, 6.808, -10.333], [2.509, 10.361, -10.345], [1.247, 4.774, -10.341], [1.251, 1.203, -10.333], [3.788, 4.773, -10.345], [3.785, 1.208, -10.341], [3.784, 8.332, -10.346], [5.043, 3.238, -10.34], [0.007, 10.358, -10.345], [2.507, 6.803, -10.341], [1.253, 8.334, -10.344], [2.506, 3.239, -10.344], [0.002, 6.215, -9.416], [2.516, 9.771, -9.42], [0.001, 9.774, -9.422], [1.256, 5.359, -9.419], [1.258, 8.918, -9.421], [3.778, 1.8, -9.417], [1.256, 1.795, -9.416], [2.516, 6.211, -9.418], [3.779, 5.364, -9.419], [3.778, 8.922, -9.42], [0.001, 2.652, -9.418], [2.515, 2.646, -9.419], [0.001, 7.126, -8.187], [3.777, 8.01, -8.188], [2.517, 0.001, -8.189], [1.259, 8.01, -8.187], [5.035, 0.002, -8.189], [2.518, 7.126, -8.19], [1.259, 4.447, -8.188], [1.259, 0.886, -8.187], [3.776, 0.886, -8.188], [2.518, 3.564, -8.19], [3.778, 4.447, -8.19], [0.0, 3.563, -8.188], [3.777, 8.903, -6.924], [1.259, 8.903, -6.925], [2.518, 9.794, -6.923], [0.0, 9.794, -6.924], [1.259, 1.779, -6.926], [0.0, 6.233, -6.925], [1.259, 5.341, -6.926], [0.0, 2.671, -6.925], [2.518, 2.671, -6.925], [3.777, 5.342, -6.926], [3.776, 1.78, -6.925], [2.518, 6.233, -6.926], [-0.0, 3.56, -5.666], [2.518, 3.562, -5.666], [3.777, 8.012, -5.668], [1.258, 4.452, -5.667], [3.777, 4.452, -5.667], [1.258, 0.891, -5.668], [-0.0, 7.121, -5.666], [2.517, 7.122, -5.668], [0.0, -0.0, -5.665], [2.517, 0.0, -5.665], [3.777, 0.89, -5.667], [1.258, 8.013, -5.667], [0.0, 2.67, -4.407], [2.518, 2.67, -4.407], [2.517, 6.232, -4.408], [0.0, 6.232, -4.407], [5.035, 9.79, -4.406], [3.776, 5.342, -4.407], [2.518, 9.791, -4.406], [1.259, 5.341, -4.407], [3.776, 8.901, -4.408], [1.259, 1.779, -4.408], [1.259, 8.902, -4.407], [3.777, 1.78, -4.407], [0.0, 7.121, -3.147], [3.777, 4.451, -3.147], [0.0, 0.0, -3.147], [3.777, 8.011, -3.147], [0.0, 3.561, -3.147], [3.777, 0.89, -3.147], [2.518, 7.121, -3.147], [1.259, 4.451, -3.147], [2.518, 0.0, -3.147], [1.259, 8.011, -3.147], [2.518, 3.561, -3.147], [1.259, 0.89, -3.147], [1.259, 8.902, -1.888], [0.0, 6.231, -1.888], [1.259, 1.78, -1.888], [0.0, 9.792, -1.888], [1.259, 5.341, -1.888], [0.0, 2.67, -1.888], [3.777, 8.902, -1.888], [2.518, 6.231, -1.888], [3.777, 1.78, -1.888], [2.518, 9.792, -1.888], [3.777, 5.341, -1.888], [2.518, 2.67, -1.888], [2.518, 0.0, -0.629], [1.259, 8.011, -0.629], [2.518, 3.561, -0.629], [1.259, 0.89, -0.629], [2.518, 7.121, -0.629], [1.259, 4.451, -0.629], [0.0, 0.0, -0.629], [3.777, 8.011, -0.629], [0.0, 3.561, -0.629], [3.777, 0.89, -0.629], [0.0, 7.121, -0.629], [3.777, 4.451, -0.629], [3.777, 1.78, 0.629], [2.518, 9.792, 0.629], [3.777, 5.341, 0.629], [2.518, 2.67, 0.629], [3.777, 8.902, 0.629], [2.518, 6.231, 0.629], [1.259, 1.78, 0.629], [0.0, 9.792, 0.629], [1.259, 5.341, 0.629], [0.0, 2.67, 0.629], [1.259, 8.902, 0.629], [0.0, 6.231, 0.629], [0.0, 3.561, 1.888], [3.777, 0.89, 1.888], [0.0, 7.121, 1.888], [3.777, 4.451, 1.888], [0.0, 0.0, 1.888], [3.777, 8.011, 1.888], [2.518, 3.561, 1.888], [1.259, 0.89, 1.888], [2.518, 7.121, 1.888], [1.259, 4.451, 1.888], [2.518, 0.0, 1.888], [1.259, 8.011, 1.888], [1.259, 5.341, 3.147], [0.0, 2.67, 3.147], [1.259, 8.902, 3.147], [0.0, 6.231, 3.147], [1.259, 1.78, 3.147], [0.0, 9.792, 3.147], [3.777, 5.341, 3.147], [2.518, 2.67, 3.147], [3.777, 8.902, 3.147], [2.518, 6.231, 3.147], [3.777, 1.78, 3.147], [2.518, 9.792, 3.147], [-0.0, 0.0, 4.408], [2.517, 7.121, 4.409], [1.258, 4.45, 4.408], [3.776, 0.891, 4.408], [2.518, -0.0, 4.407], [5.035, 3.56, 4.408], [1.259, 0.889, 4.407], [-0.0, 7.121, 4.409], [2.518, 3.561, 4.408], [3.777, 4.451, 4.407], [1.259, 8.011, 4.408], [3.776, 8.011, 4.408], [0.0, 9.792, 5.668], [1.258, 5.339, 5.667], [1.259, 8.901, 5.667], [2.517, 9.792, 5.666], [-0.0, 6.23, 5.668], [2.518, 2.67, 5.666], [0.0, 2.67, 5.667], [3.776, 5.34, 5.667], [3.777, 8.901, 5.667], [2.517, 6.231, 5.669], [3.776, 1.78, 5.668], [1.259, 1.779, 5.666], [2.517, 3.558, 6.924], [3.776, 4.45, 6.925], [1.257, 8.012, 6.926], [2.517, 7.121, 6.927], [5.035, 7.12, 6.926], [3.777, 8.012, 6.926], [2.517, -0.001, 6.924], [0.0, 10.682, 6.926], [3.776, 0.891, 6.926], [1.259, 4.45, 6.925], [-0.001, 3.56, 6.925], [1.259, 0.891, 6.926], [2.518, 6.226, 8.19], [2.517, 2.668, 8.189], [3.776, 5.342, 8.188], [3.776, 1.784, 8.189], [1.259, 8.905, 8.189], [2.518, 9.788, 8.185], [3.777, 8.904, 8.19], [-0.001, 6.226, 8.189], [-0.0, 9.789, 8.192], [1.258, 5.343, 8.189], [-0.0, 2.668, 8.192], [1.259, 1.784, 8.188], [2.517, 7.137, 9.421], [3.774, 0.871, 9.42], [3.775, 4.432, 9.42], [3.775, 7.991, 9.42], [1.263, 0.872, 9.42], [1.26, 4.432, 9.419], [0.0, 7.142, 9.416], [2.518, 3.579, 9.42], [-0.0, 3.583, 9.421], [1.26, 7.992, 9.419], [0.001, 0.022, 9.423], [2.518, 0.016, 9.415], [2.516, 6.554, 10.345], [3.763, 1.458, 10.344], [3.769, 8.581, 10.341], [1.274, 1.46, 10.343], [3.768, 5.025, 10.34], [5.035, 6.552, 10.342], [1.265, 5.023, 10.34], [5.039, 10.112, 10.349], [-0.002, 2.99, 10.346], [1.266, 8.582, 10.341], [2.52, 2.991, 10.34], [2.516, 10.107, 10.333], [2.494, 4.179, 13.311], [2.496, 9.522, 13.309], [5.014, 0.238, 13.379], [5.011, 2.78, 13.382], [5.012, 5.569, 13.396], [5.013, 8.126, 13.395], [2.496, 1.51, 14.39], [2.496, 6.851, 14.393], [1.221, 9.519, 15.8], [1.221, 4.175, 15.804], [3.77, 9.518, 15.8], [3.771, 4.174, 15.802], [5.014, 1.505, 15.86], [5.014, 6.847, 15.868], [2.496, 6.849, 17.133], [2.496, 1.506, 17.133], [2.496, 4.176, 18.368], [2.496, 9.517, 18.366], [5.014, 8.169, 18.394], [5.014, 2.825, 18.39], [5.014, 5.527, 18.395], [5.014, 0.187, 18.391], [2.495, 6.847, 19.613], [2.495, 1.506, 19.614], [5.013, 6.848, 20.953], [5.013, 1.507, 20.951], [3.772, 4.176, 20.951], [3.772, 9.517, 20.95], [1.219, 4.179, 20.95], [1.219, 9.52, 20.951], [2.495, 6.85, 22.289], [2.495, 1.509, 22.289], [2.497, 4.179, 23.534], [2.495, 9.519, 23.534], [5.013, 8.168, 23.512], [5.014, 2.829, 23.51], [5.014, 5.53, 23.511], [5.014, 0.187, 23.509], [2.495, 6.85, 24.769], [2.495, 1.508, 24.768]]}}], "notes_on_the_results": {"notes": ["at hole barriers under 0.59 eV the Fermi level is inside r²SCAN's own valence band, whose holes may hold the barrier up", "the search could add or remove atoms at the chemical potentials given, as if from a reservoir, and the interface energy includes what that gained; had the two crystals been their only source, with pure elements left over, the same cells would give 0.97 J/m², or less if those elements reacted in turn"]}, "run_times": ["structure search with the learned potential PET-MAD, 3 runs (170 to 270 atoms): 1,172 to 2,016 s each on 16 vCPUs (AMD EPYC).", "r²SCAN relaxation in our DFT code, 3 runs (170 to 270 atoms): 280 to 1,401 s each on 16 vCPUs (Intel Xeon).", "r²SCAN single point in our DFT code, 3 runs (170 to 270 atoms): 501 to 2,502 s each on 16 vCPUs (Intel Xeon)."]}